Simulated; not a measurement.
{"formula": "NaMgRuCl6", "space_group": "P-31c", "property": "magnetic ground state among collinear orders", "method": {"name": "r²SCAN", "program": "dft", "known_error": "On insulators without a U in our tests, it told rightly whether a magnet has a net moment or is an antiferromagnet in 124 of 135, missed measured ordered moments by 0.4 μB on average, and gave an order to 9 of 22 that really have none. Its competing phases and elements may have used any of our builds. Put on one zero, their energies agreed within 0.13 meV per atom in nine of ten, but about one magnetic run in fifty ended in another state."}, "notes": ["The moments are spins alone, and a site's is that within a sphere whose radius is about 0.4 of its atom's shortest bond. That holds only a third to three quarters of a 4d or 5d ion's spin.", "The nearest spins form triangles, whose three spins can't all be opposed. So a non-collinear order, which this search leaves out, may be lower."], "caution": "Some of these results are doubtful; see the notes after them.", "structure": {"cell": {"a": 6.296, "c": 12.118}, "sites": [["Na", "2b", 0, 0, 0], ["Mg", "2c", "1/3", "2/3", 0.25], ["Ru", "2d", "2/3", "1/3", 0.25], ["Cl", "12i", 0.0148, 0.3642, 0.6386]], "relaxed_in": "r²SCAN", "starting_structure": "a calculated one from the Alexandria database"}, "values": {"magnetic_order": "antiferromagnetic", "kind_of_order_is_decided_in_this_method": true, "net_moment_μB_per_formula_unit": 0.0, "site_moments_μB": {"Ru": [0.74, -0.74]}, "list_of_orders": [{"order": "the ground state's order (spins opposed in 2/3 of the Ru–Ru pairs at 6.30 Å and 2/3 at 7.07 Å)", "energy_meV_per_magnetic_atom": -1.2}, {"order": "spins opposed in 2/3 of the Ru–Ru pairs at 6.30 Å and half at 7.07 Å", "energy_meV_per_magnetic_atom": -1.2}, {"order": "spins opposed in 2/3 of the Ru–Ru pairs at 6.30 Å and 1/3 at 7.07 Å", "energy_meV_per_magnetic_atom": -1.2}, {"order": "spins opposed in none of the Ru–Ru pairs at 6.30 Å and all at 7.07 Å", "energy_meV_per_magnetic_atom": -0.3}, {"order": "parallel spins", "energy_meV_per_magnetic_atom": 0}]}, "ground_state": {"method": "r²SCAN", "program": "dft", "energy_above_hull_meV_per_atom": 9}, "notes_on_the_results": {"notes": ["By their coarse meshes of k-points, the list's energies can be several meV off.", "Spins are opposed in 2/3 of the Ru–Ru pairs at 6.30 Å and in 2/3 at 7.07 Å. The spins form alternating (110) layers, 3.1 Å apart. With its spins parallel, the net moment is 1.00 μB per formula unit, which counts the spin outside the spheres too.", "This is the lowest state found from seven collinear starts. The list's distances and energies, per Ru, are from rougher runs with fewer k-points, on the structure relaxed from parallel spins. With the full k-points, and relaxed only where that promised a gain, this state lies 1.2 meV per Ru below parallel spins. Relaxing this order promised next to no gain, so its structure is the one to which the parallel start relaxed. The list leaves out further states, from −0.1 up.", "Without a U, the gap in r²SCAN of a compound with moments on an open d shell can be several times too narrow.", "The ground state leaves out spin–orbit coupling, which is strong on Ru, and can change or remove the moments, and with them the order and any gap."]}}